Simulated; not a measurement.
{"material": "amorphous In₅₃Ga₃₇Si₁₀ oxide", "family": "amorphous oxide semiconductors", "design": {"base": "In", "second": "Ga", "second_percent": 37, "third": "Si", "third_percent": 10, "fourth": null, "fourth_percent": 0}, "nominal_atomic_percent": {"Ga": 14.51, "In": 20.78, "O": 60.78, "Si": 3.92}, "method": "One cell of this glass, which learned potentials quenched from the melt and DFT then relaxed. One cell's values scatter about the glass's. Springs kept the hot anions from pairing. So fast a quench leaves more disorder than a real glass has, and the composition may really crystallise or unmix. VASP then calculated the cells in r²SCAN+rVV10 at one k-point, without spin. A cell counts as relaxed if no force is over 0.15 eV/Å. A learned potential proposes how the ions follow a strain or a field, and directions in which it slides are pinned. That can leave one cell's modulus a fifth too high. The moduli are Voigt's averages, an upper bound. Neighbours are counted within 1.32 times the cation's usual distance to its three nearest anions, and their means are over the cations. The mean bond length averages each kind of bond's median. The formation energy is from the elements' crystals and molecules, whose runs had their own cutoff and k-meshes, with no correction. The electrons' responses are plain r²SCAN's. ε∞ is from our DFT code, by perturbation theory on a 3×3×3 mesh, with the cells as VASP had relaxed them. The ions' part of κ is VASP's, with Born charges from a finite field at one k-point. The spectrum is VASP's, of independent electrons on a 3×3×3 mesh, with the empty bands raised by HSE06's shift. Tauc's line is fitted where α is 30,000 to 200,000 per cm, and no gap is given where it ends well below the cells' lowest transitions. The index is at 633 nm, from our DFT code's ε∞, with that spectrum's dispersion.", "check_against_measurements": {"summary": "Against measurements on dense films and bulk glasses of oxides and oxynitrides, this method's mean error, and its root-mean-square error in a change, were: density 1% low and 5% (45 cases); Young's modulus 18% low and 21% (29 cases); index 1% high and 3% (34 cases); dielectric constant κ 3% low and 37% (76 cases); Tauc gap 13% low and 23% (31 cases, and 1 with no value). Over amorphous materials of all sorts, they were 1% high and 2% for 50 bond lengths, and 1% high and 13% for 53 coordination numbers. No formation energy or thermal conductivity was compared. Those cases had ε∞ from VASP's finite field at one k-point, so the index and κ with our DFT code's ε∞ haven't been compared with measurements.", "properties": {"density": {"bar": "met", "least_change_taken_as_resolved": "12%"}, "Young's modulus": {"bar": "missed, with an error in a change of 21% (23% among films), against a bar of 11% and 64% for predicting no change", "least_change_taken_as_resolved": "26%"}, "refractive index": {"bar": "missed, with an error in a change of 4.1% among films, against a bar of 3.5% and 19% for predicting no change", "least_change_taken_as_resolved": "7%"}, "dielectric constant κ": {"bar": "missed, with an error in a change of 37% (45% among films), against a bar of 15% and 90% for predicting no change", "least_change_taken_as_resolved": "57%"}, "mean bond length": {"bar": "missed, with an error in a change of 2.7% among films, against a bar of 2% and 22% for predicting no change", "least_change_taken_as_resolved": "4%"}, "mean coordination number": {"bar": "missed, with an error in a change of 13% (15% among films), against a bar of 10% and 69% for predicting no change", "least_change_taken_as_resolved": "17%"}}}, "atoms_in_the_cell": {"Ga": 14, "In": 22, "O": 62, "Si": 4}, "density_g_per_cm3": 5.994, "youngs_modulus_gpa": 107.704, "mean_coordination": 5.175, "mean_bond_length_angstrom": 2.044, "formation_energy_ev_per_atom": -1.993, "static_dielectric_constant": 12.904, "refractive_index": 2.026, "bulk_modulus_gpa": 111.066, "shear_modulus_gpa": 40.237, "electronic_dielectric_constant": 3.939, "hse06_gap_between_levels_at_gamma_ev": 2.75, "failures": [], "structure_from_the_learned_potential": {"cubic_cell_side_angstrom": 10.866, "positions_angstrom": {"Ga": [[3.322, 0.791, 1.432], [4.848, 10.783, 7.865], [3.037, 0.158, 4.484], [3.838, 2.758, 6.564], [4.278, 2.759, 3.408], [9.156, 2.126, 5.087], [7.331, 9.103, 2.306], [7.323, 3.62, 10.743], [7.864, 10.472, 7.083], [10.233, 4.762, 1.019], [5.694, 4.959, 5.243], [6.065, 0.837, 5.179], [8.438, 4.359, 3.006], [7.544, 7.018, 4.689]], "In": [[0.67, 2.235, 3.028], [2.208, 3.96, 0.572], [5.827, 6.294, 1.975], [6.965, 1.346, 2.295], [10.638, 7.389, 2.464], [5.009, 9.28, 10.51], [8.371, 7.574, 10.42], [7.116, 2.63, 7.676], [5.055, 5.609, 9.784], [6.733, 7.654, 7.652], [1.384, 0.469, 7.809], [2.636, 5.461, 3.417], [0.926, 6.791, 10.21], [0.164, 10.21, 0.051], [8.996, 5.204, 7.951], [4.292, 2.308, 9.738], [10.621, 2.74, 9.653], [2.953, 8.135, 1.723], [4.656, 8.355, 4.732], [1.404, 8.695, 5.142], [7.551, 0.008, 10.255], [10.316, 6.083, 5.217]], "O": [[0.405, 2.402, 7.55], [3.468, 4.281, 9.809], [8.737, 8.905, 7.385], [3.729, 9.405, 8.503], [8.114, 0.836, 8.406], [4.59, 7.328, 0.369], [2.873, 9.137, 3.72], [6.111, 2.23, 4.008], [3.564, 1.935, 4.933], [8.408, 4.453, 1.139], [10.027, 6.61, 0.625], [10.86, 9.254, 3.471], [7.63, 1.855, 0.424], [4.805, 1.821, 1.869], [7.46, 7.487, 1.443], [7.906, 0.637, 5.555], [2.214, 7.219, 8.741], [7.357, 6.162, 9.078], [8.362, 6.337, 6.314], [8.422, 10.451, 2.952], [3.441, 9.956, 0.803], [4.454, 4.529, 3.979], [8.647, 2.594, 3.342], [1.039, 8.456, 0.786], [5.371, 3.892, 6.662], [2.711, 1.918, 0.126], [6.569, 8.359, 3.808], [8.749, 3.616, 9.301], [1.967, 6.02, 1.359], [0.449, 4.705, 10.154], [5.379, 0.416, 9.612], [2.364, 3.892, 6.417], [1.176, 6.748, 4.107], [6.164, 9.627, 6.976], [2.486, 3.509, 2.696], [4.773, 7.001, 8.253], [4.849, 10.468, 4.633], [3.344, 1.445, 7.935], [0.062, 7.817, 6.412], [0.575, 0.91, 9.712], [5.585, 1.349, 6.888], [6.073, 3.374, 9.319], [0.149, 3.174, 4.983], [8.487, 3.351, 6.344], [6.821, 8.85, 9.552], [10.158, 5.105, 3.004], [3.204, 7.964, 6.303], [0.305, 9.558, 8.418], [0.217, 3.105, 1.142], [2.262, 0.815, 2.929], [5.875, 4.725, 0.653], [10.009, 7.166, 8.834], [6.396, 10.273, 1.233], [10.372, 0.82, 4.341], [5.875, 6.781, 5.715], [10.849, 4.939, 6.888], [9.179, 7.347, 3.988], [7.039, 5.334, 3.79], [4.165, 6.965, 3.078], [1.896, 10.601, 5.918], [9.091, 9.535, 10.855], [10.638, 0.449, 1.805]], "Si": [[3.405, 7.868, 7.924], [10.261, 8.408, 7.758], [10.046, 10.618, 3.147], [0.794, 3.558, 6.453]]}}, "structure_relaxed_by_dft": {"cubic_cell_side_angstrom": 10.847, "positions_angstrom": {"Ga": [[3.313, 0.775, 1.425], [4.84, 10.769, 7.845], [3.019, 0.161, 4.472], [3.84, 2.761, 6.56], [4.265, 2.754, 3.384], [9.141, 2.136, 5.079], [7.336, 9.084, 2.302], [7.293, 3.619, 10.725], [7.843, 10.458, 7.063], [10.208, 4.76, 0.982], [5.703, 4.935, 5.236], [6.055, 0.852, 5.154], [8.436, 4.36, 2.989], [7.525, 7.015, 4.695]], "In": [[0.657, 2.253, 3.014], [2.193, 3.955, 0.555], [5.813, 6.279, 1.976], [6.971, 1.341, 2.289], [10.628, 7.374, 2.458], [5.003, 9.256, 10.481], [8.349, 7.559, 10.404], [7.11, 2.636, 7.67], [5.052, 5.583, 9.76], [6.716, 7.626, 7.636], [1.398, 0.451, 7.815], [2.635, 5.446, 3.418], [0.92, 6.786, 10.188], [0.169, 10.198, 0.091], [8.99, 5.207, 7.954], [4.286, 2.289, 9.738], [10.587, 2.724, 9.625], [2.949, 8.115, 1.726], [4.651, 8.347, 4.729], [1.402, 8.674, 5.14], [7.549, 0.006, 10.238], [10.296, 6.049, 5.203]], "O": [[0.418, 2.391, 7.538], [3.459, 4.269, 9.786], [8.721, 8.894, 7.369], [3.699, 9.394, 8.489], [8.108, 0.842, 8.393], [4.582, 7.307, 0.369], [2.863, 9.125, 3.707], [6.115, 2.258, 3.99], [3.571, 1.932, 4.926], [8.377, 4.478, 1.124], [10.006, 6.614, 0.617], [10.842, 9.233, 3.476], [7.647, 1.855, 0.423], [4.809, 1.81, 1.846], [7.45, 7.458, 1.444], [7.9, 0.649, 5.538], [2.189, 7.192, 8.705], [7.323, 6.13, 9.08], [8.339, 6.339, 6.321], [8.406, 10.439, 2.972], [3.429, 9.925, 0.79], [4.444, 4.523, 3.98], [8.656, 2.582, 3.314], [1.042, 8.441, 0.794], [5.371, 3.899, 6.681], [2.691, 1.909, 0.123], [6.557, 8.352, 3.803], [8.722, 3.606, 9.279], [1.953, 6.012, 1.358], [0.436, 4.7, 10.097], [5.384, 0.412, 9.595], [2.371, 3.901, 6.401], [1.177, 6.733, 4.101], [6.143, 9.604, 6.952], [2.483, 3.504, 2.676], [4.761, 6.999, 8.251], [4.842, 10.453, 4.618], [3.343, 1.436, 7.928], [0.047, 7.786, 6.387], [0.55, 0.893, 9.698], [5.583, 1.36, 6.872], [6.049, 3.365, 9.305], [0.152, 3.203, 4.971], [8.466, 3.373, 6.327], [6.82, 8.833, 9.525], [10.173, 5.077, 2.978], [3.198, 7.945, 6.284], [0.322, 9.522, 8.399], [0.211, 3.095, 1.117], [2.244, 0.827, 2.92], [5.833, 4.692, 0.674], [9.979, 7.151, 8.819], [6.386, 10.255, 1.231], [10.37, 0.821, 4.369], [5.853, 6.77, 5.714], [10.83, 4.934, 6.894], [9.162, 7.304, 3.962], [7.03, 5.323, 3.788], [4.161, 6.952, 3.084], [1.892, 10.579, 5.92], [9.076, 9.512, 0.027], [10.615, 0.466, 1.827]], "Si": [[3.39, 7.852, 7.907], [10.241, 8.387, 7.737], [10.032, 10.606, 3.172], [0.801, 3.561, 6.45]]}}, "run_times": ["r²SCAN response to a field in our DFT code, 4 runs (97 to 102 atoms): 28 to 30 s each on one H100."]}